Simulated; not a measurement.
{"formula": "Sr2BiBr", "space_group": "R-3m", "property": "refractive index and optical absorption", "method": {"name": "r²SCAN with spin–orbit coupling, by independent particles, with the shift that would give HSE06's gap without the coupling, and without excitons, local fields or phonons", "program": "dft", "known_error": "In our tests it missed 15 measured gaps of compounds of Tl, Pb or Bi by 0.4 eV on average, mostly too low, and eight refractive indices were 4% too high."}, "notes": ["Each transition is smeared by 0.1 eV, which limits how well an onset is placed.", "The remaining notes are on the crystal's structure and ground state.", "The ground state's two gaps alone don't show whether spin–orbit coupling has inverted the bands.", "Without spin–orbit coupling, the gap in r²SCAN+rVV10 of a compound of Pb, Bi or Po can be far wider than the real one, as it is in PbTe and Bi₂Te₃.", "With spin–orbit coupling a gap in r²SCAN+rVV10 is usually too narrow, unless the bands are inverted, so it needn't be nearer the real one than the gap without."], "caution": "The crystal's structure or ground state is in some doubt; see the notes after the results.", "structure": {"cell": {"a": 4.84, "c": 21.862}, "sites": [["Sr", "6c", 0, 0, 0.2555], ["Bi", "3a", 0, 0, 0], ["Br", "3b", 0, 0, 0.5]], "relaxed_in": "r²SCAN+rVV10", "starting_structure": "a calculated one, made by putting other elements into a structure from the Materials Project or the Crystallography Open Database and relaxing it with the learned potential PET-OMat"}, "values": {"refractive_index_at_long_wavelengths": 2.67, "electronic_permittivity": 7.14, "refractive_index_at_589_nm": 2.72, "refractive_index_at_589_nm_by_polarisation": {"across c": 2.56, "along c": 3.03}, "birefringence_at_long_wavelengths": 0.039, "birefringence_at_589_nm": 0.476, "abbe_number": null, "onset_of_direct_absorption_at_1_per_μm_eV": 0.95, "onset_above_band_gap_eV": 0.28, "onset_of_direct_absorption_at_10_per_μm_eV": 1.76, "direct_absorption_at_589_nm_per_μm": 14, "efficiency_of_an_ideal_solar_cell_0.5_μm_thick_by_direct_absorption_percent": 18.5}, "ground_state": {"method": "r²SCAN+rVV10", "program": "dft", "energy_above_hull_meV_per_atom": 72, "magnetic_order": "none"}, "notes_on_the_results": {"notes": ["Every transition is moved up by 0.13 eV, which without the coupling would make the least direct gap 1.14 eV, as in HSE06. The coupling narrows r²SCAN's least direct gap by 0.47 eV, to 0.54 eV, which the shift makes 0.67 eV. It narrows r²SCAN's band gap by 0.47 eV, and the same change turns the 1.14 eV in HSE06 into 0.67 eV.", "Some polarisation reaches 1 per μm at 0.78 eV, and at 1.25 eV all of them do, a spread of 0.47 eV. By axis, it is first reached at 0.78 eV across c and 1.25 eV along c.", "Up to 8 eV, the mean ε₂, smoothed by 0.1 eV, has peaks of 6.0 at 3.7 eV, 6.7 at 4.8 eV and 5.1 at 6.6 eV.", "Light of 589 nm lies above the direct gap, so the index there is the real part of a complex one, which we haven't tested and which can change fast with the wavelength. The mean index doesn't rise from 656 nm to 486, where it is 2.91 and 2.85, so it has no Abbe number.", "Sunlight (AM1.5G) offers 61.1 mA/cm² above the band gap of 0.67 eV, of which a film 500 nm thick on a mirror, with no reflection at its front, absorbs 51.3. With only the radiative loss of a perfect absorber with that gap, a film's efficiency would be 18.5%.", "Without the coupling, by the same functional and shift, absorption would reach 1 per μm at 1.23 eV, which is 0.09 eV above its band gap of 1.14 eV; the spread between polarisations would be 0.63 eV; at 589 nm the absorption would be 15 per μm and the index 3.04; a film's efficiency would be 29.3%.", "The remaining notes are on the crystal's structure and ground state.", "Another structure of this formula, one from OQMD in space group I4_1/amd, lies 38 meV per atom below the crystal."]}, "run_times": {"this_property": ["r²SCAN single point, 2 runs (4 atoms): 5 s (108 k-points) and 7 s (256 k-points) on 4 vCPUs (Intel Xeon).", "r²SCAN single point with band energies, 2 runs (4 atoms, 108 k-points): 5 s (bands at 3 k-points) and 8 s (bands at 48 k-points) on 4 vCPUs (Intel Xeon).", "HSE06 single point with band energies (4 atoms, 108 k-points, bands at 2 k-points): 8 s on 16 vCPUs (AMD EPYC).", "r²SCAN+SOC single point with band energies (4 atoms, 108 k-points, with a search for the band edges over many further k-points): 5 s on 16 vCPUs (Intel Xeon).", "r²SCAN+SOC ground state and band symmetries (4 atoms, 6×6×6 k-mesh): 12 s on 16 vCPUs (Intel Xeon).", "r²SCAN+SOC single point with independent-particle optics (4 atoms, 196 k-points, 12,544-point k-mesh for the optics, 114 bands): 2.6 min on 16 vCPUs (Intel Xeon).", "r²SCAN single point with independent-particle optics (4 atoms, 196 k-points, 12,544-point k-mesh for the optics, 57 bands): 29 s on 16 vCPUs (Intel Xeon).", "r²SCAN single point with independent-particle optics (4 atoms, 108 k-points, 57 bands, k·p interpolation between the k-points): 26 s on 4 vCPUs (Intel Xeon).", "Together these used 60 vCPU-minutes."]}}